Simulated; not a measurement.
{"formula": "BaScCo4P4", "space_group": "P4/mmm", "property": "magnetic ordering temperature, exchange couplings and magnons", "method": {"name": "r²SCAN linear response, with a classical Monte Carlo", "program": "The DFT code and UppASD 6.0.2"}, "notes": ["The spins are turned slightly, with all the electrons free to relax, and the energy is mapped on E = −Σ J e·e over pairs of unit vectors, so a positive J favours parallel spins.", "The Curie–Weiss temperature is much rougher than an ordering temperature, and can have the wrong sign where couplings compete.", "A coupling's neighbours are the number of such pairs that an atom of its first site has, on average.", "The remaining notes are on the crystal's structure and ground state.", "r²SCAN puts the magnetic metals Cr, Fe and Co too low in energy beside many of their compounds, so one that has been made can seem unstable, most of all where that element is among its competing phases.", "r²SCAN can give a metal moments that are too large, or that the real one lacks, and can choose the wrong order."], "caution": "Some of these results are doubtful; see the notes after them.", "values": {"curie_temperature_K": 196, "mean_field_temperature_K": 264, "curie_weiss_temperature_K": 264, "model_keeps_the_order": true, "magnon_bandwidth_meV": 347, "mean_spins_with_what_they_induce_μB": {"Co": 0.63}, "chief_couplings": [{"pair": "Co–Co", "distance_Å": 2.66, "neighbours": 4, "J_meV": 10.7}, {"pair": "Co–Co", "distance_Å": 3.76, "neighbours": 2, "J_meV": -3.6}, {"pair": "Co–Co", "distance_Å": 3.76, "neighbours": 2, "J_meV": 1.7}, {"pair": "Co–Co", "distance_Å": 4.49, "neighbours": 1, "J_meV": 1.9}, {"pair": "Co–Co", "distance_Å": 5.22, "neighbours": 4, "J_meV": -1.0}, {"pair": "Co–Co", "distance_Å": 5.32, "neighbours": 4, "J_meV": 5.3}, {"pair": "Co–Co", "distance_Å": 5.86, "neighbours": 2, "J_meV": 1.3}, {"pair": "Co–Co", "distance_Å": 5.86, "neighbours": 2, "J_meV": 0.2}, {"pair": "Co–Co", "distance_Å": 7.98, "neighbours": 4, "J_meV": 1.1}, {"pair": "Co–Co", "distance_Å": 11.4, "neighbours": 4, "J_meV": 0.16}, {"pair": "Co–Co", "distance_Å": 11.4, "neighbours": 4, "J_meV": -0.02}]}, "structure": {"cell": {"a": 3.761, "c": 10.761}, "sites": [["Ba", "1a", 0, 0, 0], ["Sc", "1d", 0.5, 0.5, 0.5], ["Co", "4i", 0, 0.5, 0.2914], ["P", "2g", 0, 0, 0.3935], ["P", "2h", 0.5, 0.5, 0.1835]], "relaxed_in": "r²SCAN", "starting_structure": "a calculated one, made by putting other elements into a structure from the Materials Project or the Crystallography Open Database and relaxing it with the learned potential PET-OMat"}, "ground_state": {"method": "r²SCAN", "program": "dft", "energy_above_hull_meV_per_atom": 22, "magnetic_order": "ferromagnetic", "kind_of_order_is_decided_in_this_method": false}, "notes_on_the_results": {"notes": ["In this calculation it is a metal.", "All of one atom's couplings add up to: Co +68.2 meV. The model fades them out between 12 and 24 Å, and each sum is of the faded ones, though the chief couplings are given whole.", "This order isn't quite stable in the model, but cooling it in UppASD finds nothing that is lower by a thousandth of its energy. But the DFT code, with all the couplings that its k-mesh gives and none faded out, warned that the order is unstable. So it is doubtful that the order holds, though the model keeps it.", "In one direction its order has next to no stiffness, since its layers or chains are hardly coupled or since couplings cancel, and a lone layer or chain of such spins never quite orders. So the Monte Carlo's figure is only an estimate: the temperature at which the order spreads across the finite sample that was simulated, or across one of its layers. Whether and where the real crystal orders would depend on its anisotropy and on quantum fluctuations, which are left out.", "The magnons are from linear spin-wave theory without anisotropy, and some spins twist almost freely, at least in one direction, so no stiffness is given for the long waves. The higher magnons would be broadened by the electrons' spin flips. The model holds these small moments at a fixed size, so its magnons may be far off.", "The response is on a k-mesh of 845 points, with a smearing of 0.1 eV.", "Moments this small change their size as they turn, which the model leaves out, so the temperatures may be wrong by a factor of two or more.", "A metal's distant couplings converge slowly. In our test on 142 metals of up to 16 atoms, by the force theorem, a k-mesh 1.5 times as fine, with the couplings faded out by 36 Å, changed the mean-field temperature by a median 1%. It changed those stiffnesses and magnon speeds that we would give as values by a median 3%, and one in ten by over 14%, and it reversed the order's stability against small turns in 9 of the metals.", "The remaining notes are on the crystal's structure and ground state.", "The magnetic order is undecided, since the lowest states are too close to rank with confidence."]}, "run_times": {"this_property": ["r²SCAN single point (10 atoms, 100 k-points, spin-polarised, light settings): 13 s on 4 vCPUs (AMD EPYC).", "r²SCAN single point with exchange couplings (10 atoms, 845 k-points, spin-polarised): 5.0 min on 8 vCPUs (Intel Xeon).", "UppASD, classical Heisenberg Monte Carlo temperature scan with the model's ground state and spin waves (4 spins and 3,048 couplings per cell, supercells of some thousands of spins): 13 min on 4 vCPUs (AMD EPYC).", "Together these used 92 vCPU-minutes."]}}